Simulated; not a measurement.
{"material": "amorphous In₀.₆Nb₀.₄O₁.₉ on 4H-SiC", "family": "amorphous insulators on GaN and silicon carbide", "design": {"channel": "4H-SiC", "host": "In", "guest": "Nb", "share": 0.4, "nitrogen": 0}, "what": "one periodic stack of amorphous In₀.₆Nb₀.₄O₁.₉ and 4H-SiC(0001), with two interfaces", "formula": "In20Nb14C120H24O77Si120", "method": "Quenched from the melt with the learned potential PET-MAD, and partly relaxed in r²SCAN with the channel's inner planes held. The barriers use this stack's line-up, HSE06 edges for the channel, and dielectric-dependent PBE0 edges for the vibrating glass. The channel is two mirrored halves, whose backs are capped with hydrogen and face each other across a gap.", "check_against_measurements": {"summary": "Barriers for holes were compared with 18 photoemission values from three groups, mostly of simple oxides on GaN. A change of insulator within one group's values was 0.63 eV off, against 1.03 eV for predicting no change, but among the metal oxides alone it was hardly better than predicting no change. Barriers for electrons failed the same check (1.6 eV off, no better than no change), and oxynitrides, the interface's own dipole and the other properties are unchecked.", "properties": {"barrier for holes": {"bar": "missed, with an error in a change of 0.63 eV, where 0.5 was allowed and predicting no change gives 1.03", "least_change_taken_as_resolved": "0.65 eV"}}, "failed": {"barrier for electrons": "an error in a change of 1.63 eV, against a bar of 0.50 and 1.60 for predicting no change"}}, "known_limit": "Against 12 measured cases on GaN and SiC, ten of this method's conduction edges were within about 0.8 eV, as often high as low. MgO's was about 3 eV too low, and that of an oxide of Al and Ti 1.5 eV too high. So a change in the barrier for electrons between insulators was no better than predicting none.", "caveats": ["By our own rule, a cell is partly crystallised if its cations' strongest Bragg peak is over half a perfect crystal's. Glassy ones have 0.15 to 0.4 of it, and some lie between.", "The hybrid's gaps of these glasses can miss those of real films by about 2 eV either way. Silica's is 9.9 eV against a measured 8.9 (Afanas'ev and Stesmans, 2000), and MgO's barriers on GaN are 2.3 eV for holes and 0.1 for electrons, against a measured 1.2 and 2.8 (Supardan and colleagues, 2019)."], "quench_ps": 13.8, "partly_crystallised": false, "strongest_bragg_peak_of_the_cations": 0.408, "barriers_ev": {"electrons": -1.289, "holes": 2.48}, "r2scan_gap_at_one_k_point_ev": 1.094, "largest_force_left_ev_angstrom": 0.083, "structure_from_learned_potential": {"lattice_angstrom": [[9.228, 5.328, 0.0], [-9.228, 5.328, 0.0], [0.0, 0.0, 45.211]], "sites_fractional": [["Si", 0.002, 0.507, 0.6078], ["Si", 0.1693, 0.8379, 0.606], ["Si", 0.0036, 0.0051, 0.6069], ["Si", 0.1708, 0.3376, 0.6065], ["Si", 0.3339, 0.6714, 0.6063], ["Si", 0.3353, 0.1695, 0.6052], ["Si", 0.504, 0.503, 0.6062], ["Si", 0.6687, 0.8354, 0.6076], ["Si", 0.5028, 0.0056, 0.6061], ["Si", 0.6769, 0.3383, 0.6038], ["Si", 0.833, 0.6697, 0.6056], ["Si", 0.837, 0.168, 0.606], ["C", 0.1678, 0.6702, 0.5925], ["C", 0.3353, 0.0031, 0.5918], ["C", 0.169, 0.1707, 0.5921], ["C", 0.3363, 0.5038, 0.5928], ["C", 0.5022, 0.8368, 0.593], ["C", 0.5044, 0.336, 0.5924], ["C", 0.6671, 0.6698, 0.592], ["C", 0.8358, 0.0011, 0.5926], ["C", 0.6713, 0.1682, 0.5913], ["C", 0.8394, 0.5069, 0.5914], ["C", 0.0018, 0.8375, 0.5928], ["C", 0.0029, 0.3385, 0.5935], ["Si", 0.1665, 0.667, 0.5507], ["Si", 0.3336, 0.0002, 0.5504], ["Si", 0.1667, 0.1672, 0.5505], ["Si", 0.3338, 0.5006, 0.5508], ["Si", 0.5005, 0.8339, 0.551], ["Si", 0.5006, 0.3338, 0.5505], ["Si", 0.6665, 0.6673, 0.5506], ["Si", 0.8335, 0.9998, 0.5508], ["Si", 0.6674, 0.1664, 0.5502], ["Si", 0.8349, 0.5015, 0.5502], ["Si", 0.0002, 0.8342, 0.5508], ["Si", 0.0003, 0.3345, 0.5511], ["C", 0.1667, 0.5, 0.5366], ["C", 0.3333, 0.8333, 0.5366], ["C", 0.1667, 1.0, 0.5366], ["C", 0.3333, 0.3333, 0.5366], ["C", 0.5, 0.6667, 0.5366], ["C", 0.5, 0.1667, 0.5366], ["C", 0.6667, 0.5, 0.5366], ["C", 0.8333, 0.8333, 0.5366], ["C", 0.6667, 1.0, 0.5366], ["C", 0.8333, 0.3333, 0.5366], ["C", 0.0, 0.6667, 0.5366], ["C", 0.0, 0.1667, 0.5366], ["Si", 0.1667, 0.5, 0.4948], ["Si", 0.3333, 0.8333, 0.4948], ["Si", 0.1667, 1.0, 0.4948], ["Si", 0.3333, 0.3333, 0.4948], ["Si", 0.5, 0.6667, 0.4948], ["Si", 0.5, 0.1667, 0.4948], ["Si", 0.6667, 0.5, 0.4948], ["Si", 0.8333, 0.8333, 0.4948], ["Si", 0.6667, 1.0, 0.4948], ["Si", 0.8333, 0.3333, 0.4948], ["Si", 0.0, 0.6667, 0.4948], ["Si", 0.0, 0.1667, 0.4948], ["C", 0.1667, 0.6667, 0.4808], ["C", 0.3333, 0.0, 0.4808], ["C", 0.1667, 0.1667, 0.4808], ["C", 0.3333, 0.5, 0.4808], ["C", 0.5, 0.8333, 0.4808], ["C", 0.5, 0.3333, 0.4808], ["C", 0.6667, 0.6667, 0.4808], ["C", 0.8333, 0.0, 0.4808], ["C", 0.6667, 0.1667, 0.4808], ["C", 0.8333, 0.5, 0.4808], ["C", 0.0, 0.8333, 0.4808], ["C", 0.0, 0.3333, 0.4808], ["Si", 0.1667, 0.6667, 0.4391], ["Si", 0.3333, 0.0, 0.4391], ["Si", 0.1667, 0.1667, 0.4391], ["Si", 0.3333, 0.5, 0.4391], ["Si", 0.5, 0.8333, 0.4391], ["Si", 0.5, 0.3333, 0.4391], ["Si", 0.6667, 0.6667, 0.4391], ["Si", 0.8333, 0.0, 0.4391], ["Si", 0.6667, 0.1667, 0.4391], ["Si", 0.8333, 0.5, 0.4391], ["Si", 0.0, 0.8333, 0.4391], ["Si", 0.0, 0.3333, 0.4391], ["C", 1.0, 0.5, 0.4253], ["C", 0.1667, 0.8333, 0.4253], ["C", 0.0, 0.0, 0.4253], ["C", 0.1667, 0.3333, 0.4253], ["C", 0.3333, 0.6667, 0.4253], ["C", 0.3333, 0.1667, 0.4253], ["C", 0.5, 0.5, 0.4253], ["C", 0.6667, 0.8333, 0.4253], ["C", 0.5, 1.0, 0.4253], ["C", 0.6667, 0.3333, 0.4253], ["C", 0.8333, 0.6667, 0.4253], ["C", 0.8333, 0.1667, 0.4253], ["Si", 1.0, 0.5, 0.3834], ["Si", 0.1667, 0.8333, 0.3834], ["Si", 0.0, 0.0, 0.3834], ["Si", 0.1667, 0.3333, 0.3834], ["Si", 0.3333, 0.6667, 0.3834], ["Si", 0.3333, 0.1667, 0.3834], ["Si", 0.5, 0.5, 0.3834], ["Si", 0.6667, 0.8333, 0.3834], ["Si", 0.5, 1.0, 0.3834], ["Si", 0.6667, 0.3333, 0.3834], ["Si", 0.8333, 0.6667, 0.3834], ["Si", 0.8333, 0.1667, 0.3834], ["C", 0.1667, 0.6667, 0.3694], ["C", 0.3333, 0.0, 0.3694], ["C", 0.1667, 0.1667, 0.3694], ["C", 0.3333, 0.5, 0.3694], ["C", 0.5, 0.8333, 0.3694], ["C", 0.5, 0.3333, 0.3694], ["C", 0.6667, 0.6667, 0.3694], ["C", 0.8333, 0.0, 0.3694], ["C", 0.6667, 0.1667, 0.3694], ["C", 0.8333, 0.5, 0.3694], ["C", 0.0, 0.8333, 0.3694], ["C", 0.0, 0.3333, 0.3694], ["H", 0.1667, 0.6667, 0.3458], ["H", 0.3333, 0.0, 0.3458], ["H", 0.1667, 0.1667, 0.3458], ["H", 0.3333, 0.5, 0.3458], ["H", 0.5, 0.8333, 0.3458], ["H", 0.5, 0.3333, 0.3458], ["H", 0.6667, 0.6667, 0.3458], ["H", 0.8333, 0.0, 0.3458], ["H", 0.6667, 0.1667, 0.3458], ["H", 0.8333, 0.5, 0.3458], ["H", 0.0, 0.8333, 0.3458], ["H", 0.0, 0.3333, 0.3458], ["Si", 0.0023, 0.4977, 0.9995], ["Si", 0.1619, 0.8282, 0.9958], ["Si", 0.9965, 0.0024, 0.9983], ["Si", 0.1673, 0.3342, 0.9994], ["Si", 0.3322, 0.6699, 0.0009], ["Si", 0.3286, 0.1633, 0.9985], ["Si", 0.4988, 0.507, 0.0002], ["Si", 0.6622, 0.8358, 0.9997], ["Si", 0.504, 0.0052, 0.9985], ["Si", 0.6644, 0.3345, 0.0], ["Si", 0.8329, 0.6675, 0.9984], ["Si", 0.8332, 0.1722, 0.0018], ["C", 0.1646, 0.6673, 0.0137], ["C", 0.3313, 0.997, 0.0115], ["C", 0.1639, 0.1651, 0.0133], ["C", 0.332, 0.502, 0.0142], ["C", 0.4998, 0.8377, 0.014], ["C", 0.4973, 0.3355, 0.0129], ["C", 0.6682, 0.6706, 0.0133], ["C", 0.8308, 0.0015, 0.0134], ["C", 0.6658, 0.1704, 0.0146], ["C", 0.8332, 0.5013, 0.0126], ["C", 0.9986, 0.8352, 0.0119], ["C", 0.0017, 0.334, 0.0148], ["Si", 0.1662, 0.6672, 0.0552], ["Si", 0.3325, 0.9986, 0.0543], ["Si", 0.1659, 0.1659, 0.0551], ["Si", 0.3327, 0.5, 0.0556], ["Si", 0.5001, 0.8346, 0.0556], ["Si", 0.4993, 0.3336, 0.0551], ["Si", 0.6674, 0.6675, 0.0553], ["Si", 0.8331, 1.0, 0.0554], ["Si", 0.6661, 0.1673, 0.0559], ["Si", 0.8334, 0.5005, 0.0551], ["Si", 0.0002, 0.8339, 0.0545], ["Si", 0.0008, 0.3338, 0.0559], ["C", 0.1667, 0.5, 0.0695], ["C", 0.3333, 0.8333, 0.0695], ["C", 0.1667, 1.0, 0.0695], ["C", 0.3333, 0.3333, 0.0695], ["C", 0.5, 0.6667, 0.0695], ["C", 0.5, 0.1667, 0.0695], ["C", 0.6667, 0.5, 0.0695], ["C", 0.8333, 0.8333, 0.0695], ["C", 0.6667, 1.0, 0.0695], ["C", 0.8333, 0.3333, 0.0695], ["C", 0.0, 0.6667, 0.0695], ["C", 0.0, 0.1667, 0.0695], ["Si", 0.1667, 0.5, 0.1114], ["Si", 0.3333, 0.8333, 0.1114], ["Si", 0.1667, 1.0, 0.1114], ["Si", 0.3333, 0.3333, 0.1114], ["Si", 0.5, 0.6667, 0.1114], ["Si", 0.5, 0.1667, 0.1114], ["Si", 0.6667, 0.5, 0.1114], ["Si", 0.8333, 0.8333, 0.1114], ["Si", 0.6667, 1.0, 0.1114], ["Si", 0.8333, 0.3333, 0.1114], ["Si", 0.0, 0.6667, 0.1114], ["Si", 0.0, 0.1667, 0.1114], ["C", 0.1667, 0.6667, 0.1253], ["C", 0.3333, 0.0, 0.1253], ["C", 0.1667, 0.1667, 0.1253], ["C", 0.3333, 0.5, 0.1253], ["C", 0.5, 0.8333, 0.1253], ["C", 0.5, 0.3333, 0.1253], ["C", 0.6667, 0.6667, 0.1253], ["C", 0.8333, 0.0, 0.1253], ["C", 0.6667, 0.1667, 0.1253], ["C", 0.8333, 0.5, 0.1253], ["C", 0.0, 0.8333, 0.1253], ["C", 0.0, 0.3333, 0.1253], ["Si", 0.1667, 0.6667, 0.1671], ["Si", 0.3333, 0.0, 0.1671], ["Si", 0.1667, 0.1667, 0.1671], ["Si", 0.3333, 0.5, 0.1671], ["Si", 0.5, 0.8333, 0.1671], ["Si", 0.5, 0.3333, 0.1671], ["Si", 0.6667, 0.6667, 0.1671], ["Si", 0.8333, 0.0, 0.1671], ["Si", 0.6667, 0.1667, 0.1671], ["Si", 0.8333, 0.5, 0.1671], ["Si", 0.0, 0.8333, 0.1671], ["Si", 0.0, 0.3333, 0.1671], ["C", 1.0, 0.5, 0.1809], ["C", 0.1667, 0.8333, 0.1809], ["C", 0.0, 0.0, 0.1809], ["C", 0.1667, 0.3333, 0.1809], ["C", 0.3333, 0.6667, 0.1809], ["C", 0.3333, 0.1667, 0.1809], ["C", 0.5, 0.5, 0.1809], ["C", 0.6667, 0.8333, 0.1809], ["C", 0.5, 1.0, 0.1809], ["C", 0.6667, 0.3333, 0.1809], ["C", 0.8333, 0.6667, 0.1809], ["C", 0.8333, 0.1667, 0.1809], ["Si", 1.0, 0.5, 0.2228], ["Si", 0.1667, 0.8333, 0.2228], ["Si", 0.0, 0.0, 0.2228], ["Si", 0.1667, 0.3333, 0.2228], ["Si", 0.3333, 0.6667, 0.2228], ["Si", 0.3333, 0.1667, 0.2228], ["Si", 0.5, 0.5, 0.2228], ["Si", 0.6667, 0.8333, 0.2228], ["Si", 0.5, 1.0, 0.2228], ["Si", 0.6667, 0.3333, 0.2228], ["Si", 0.8333, 0.6667, 0.2228], ["Si", 0.8333, 0.1667, 0.2228], ["C", 0.1667, 0.6667, 0.2367], ["C", 0.3333, 0.0, 0.2367], ["C", 0.1667, 0.1667, 0.2367], ["C", 0.3333, 0.5, 0.2367], ["C", 0.5, 0.8333, 0.2367], ["C", 0.5, 0.3333, 0.2367], ["C", 0.6667, 0.6667, 0.2367], ["C", 0.8333, 0.0, 0.2367], ["C", 0.6667, 0.1667, 0.2367], ["C", 0.8333, 0.5, 0.2367], ["C", 0.0, 0.8333, 0.2367], ["C", 0.0, 0.3333, 0.2367], ["H", 0.1667, 0.6667, 0.2604], ["H", 0.3333, 0.0, 0.2604], ["H", 0.1667, 0.1667, 0.2604], ["H", 0.3333, 0.5, 0.2604], ["H", 0.5, 0.8333, 0.2604], ["H", 0.5, 0.3333, 0.2604], ["H", 0.6667, 0.6667, 0.2604], ["H", 0.8333, 0.0, 0.2604], ["H", 0.6667, 0.1667, 0.2604], ["H", 0.8333, 0.5, 0.2604], ["H", 0.0, 0.8333, 0.2604], ["H", 0.0, 0.3333, 0.2604], ["O", 0.4424, 0.8921, 0.7566], ["In", 0.9833, 0.6179, 0.9365], ["O", 0.786, 0.1041, 0.9131], ["O", 0.6658, 0.4525, 0.6868], ["Nb", 0.4683, 0.7295, 0.8376], ["Nb", 0.9009, 0.5959, 0.7965], ["O", 0.722, 0.9424, 0.7523], ["O", 0.1424, 0.806, 0.9603], ["Nb", 0.7002, 0.636, 0.6763], ["O", 0.2356, 0.9592, 0.8731], ["O", 0.5378, 0.1517, 0.9086], ["O", 0.8467, 0.1599, 0.6424], ["Nb", 0.0017, 0.7575, 0.7333], ["O", 0.1636, 0.8424, 0.7014], ["In", 0.5183, 0.2864, 0.8103], ["O", 0.4089, 0.3351, 0.9006], ["O", 0.5643, 0.8546, 0.8031], ["In", 0.0103, 0.8518, 0.8654], ["In", 0.3999, 0.1651, 0.8766], ["O", 0.5355, 0.6153, 0.7546], ["O", 0.4923, 0.9047, 0.7019], ["O", 0.8534, 0.7376, 0.7005], ["O", 0.0588, 0.1067, 0.7771], ["In", 0.5252, 0.2327, 0.6658], ["O", 0.6322, 0.848, 0.8582], ["O", 0.1528, 0.1684, 0.6942], ["Nb", 0.9133, 0.0532, 0.7434], ["O", 0.8564, 0.2237, 0.851], ["O", 0.709, 0.4686, 0.8001], ["O", 0.4613, 0.5774, 0.8148], ["O", 0.9287, 0.4809, 0.8341], ["In", 0.4563, 0.7282, 0.7293], ["O", 0.2619, 0.5937, 0.7021], ["In", 0.9993, 0.197, 0.9382], ["O", 0.327, 0.1618, 0.9628], ["O", 0.6656, 0.1848, 0.691], ["Nb", 0.1505, 0.1508, 0.817], ["O", 0.8441, 0.6452, 0.7576], ["O", 0.1308, 0.3428, 0.8125], ["O", 0.5065, 0.5043, 0.6427], ["In", 0.4768, 0.3437, 0.9431], ["O", 0.1715, 0.8428, 0.6422], ["In", 0.2533, 0.7758, 0.8808], ["O", 0.9688, 0.4584, 0.7805], ["Nb", 0.4682, 0.6928, 0.9326], ["O", 0.9145, 0.9209, 0.8962], ["Nb", 0.3774, 0.4987, 0.7758], ["O", 0.3374, 0.0507, 0.7537], ["In", 0.6573, 0.9947, 0.6699], ["O", 0.5404, 0.031, 0.9625], ["O", 0.8322, 0.1859, 0.9656], ["O", 0.335, 0.1681, 0.6416], ["Nb", 0.4835, 0.0546, 0.7261], ["O", 0.2704, 0.591, 0.7652], ["O", 0.0039, 0.4827, 0.964], ["In", 0.295, 0.9003, 0.7926], ["O", 0.1758, 0.3381, 0.6432], ["O", 0.9911, 0.0347, 0.8407], ["Nb", 0.6296, 0.0251, 0.7826], ["O", 0.8186, 0.667, 0.6413], ["O", 0.9568, 0.2383, 0.7408], ["O", 0.5024, 0.5236, 0.9638], ["O", 0.3207, 0.6676, 0.6426], ["O", 0.65, 0.8299, 0.9631], ["In", 0.8293, 0.0336, 0.8723], ["In", 0.794, 0.3661, 0.871], ["O", 0.9779, 0.0059, 0.9612], ["O", 0.1691, 0.3312, 0.9637], ["O", 0.8229, 0.155, 0.7945], ["O", 0.3265, 0.7953, 0.8336], ["O", 0.0836, 0.2658, 0.8946], ["O", 0.6704, 0.8342, 0.6438], ["O", 0.0096, 0.3411, 0.6878], ["In", 0.096, 0.4615, 0.7357], ["O", 0.6242, 0.696, 0.9133], ["In", 0.165, 0.6849, 0.6737], ["O", 0.5095, 0.022, 0.6418], ["In", 0.8427, 0.3979, 0.6809], ["O", 0.8547, 0.0349, 0.697], ["O", 0.8326, 0.6643, 0.9609], ["In", 0.183, 0.0051, 0.6726], ["O", 0.0196, 0.0244, 0.6434], ["O", 0.3237, 0.5092, 0.9179], ["O", 0.3598, 0.3035, 0.7878], ["O", 0.9546, 0.7426, 0.8242], ["In", 0.3469, 0.518, 0.6686], ["In", 0.8144, 0.8245, 0.9366], ["O", 0.701, 0.344, 0.6391], ["O", 0.0327, 0.6831, 0.8915], ["Nb", 0.0081, 0.1802, 0.6731], ["Nb", 0.2722, 0.3944, 0.884], ["O", 0.6411, 0.1624, 0.7494], ["O", 0.3086, 0.563, 0.862], ["O", 0.0269, 0.9516, 0.7336], ["O", 0.2339, 0.0378, 0.8135], ["O", 0.2862, 0.2687, 0.8499], ["O", 0.002, 0.5206, 0.6444], ["O", 0.5411, 0.6512, 0.693], ["O", 0.3475, 0.6824, 0.9653], ["O", 0.4197, 0.7956, 0.9057], ["Nb", 0.9539, 0.3318, 0.8137], ["Nb", 0.6776, 0.178, 0.9353], ["O", 0.9883, 0.566, 0.7117], ["O", 0.6536, 0.3248, 0.9628], ["O", 0.1065, 0.7578, 0.7688], ["O", 0.814, 0.3855, 0.9152], ["O", 0.5873, 0.2916, 0.8526], ["In", 0.2479, 0.1739, 0.7433], ["O", 0.3861, 0.1339, 0.7008], ["O", 0.2636, 0.3712, 0.741], ["O", 0.5171, 0.0886, 0.8035]]}, "structure_after_r2scan": {"lattice_angstrom": [[9.228, 5.328, 0.0], [-9.228, 5.328, 0.0], [0.0, 0.0, 45.211]], "sites_fractional": [["Si", 0.0011, 0.5031, 0.6078], ["Si", 0.1685, 0.8346, 0.6057], ["Si", 0.0024, 0.0015, 0.6064], ["Si", 0.1693, 0.3343, 0.6063], ["Si", 0.3343, 0.6687, 0.6063], ["Si", 0.334, 0.1661, 0.6055], ["Si", 0.5041, 0.4991, 0.6062], ["Si", 0.6679, 0.8319, 0.6074], ["Si", 0.5014, 0.0029, 0.6061], ["Si", 0.6759, 0.3349, 0.6044], ["Si", 0.8327, 0.6668, 0.6059], ["Si", 0.8357, 0.1647, 0.6057], ["C", 0.1675, 0.667, 0.5927], ["C", 0.3342, 0.0006, 0.5919], ["C", 0.1684, 0.1681, 0.5922], ["C", 0.3361, 0.501, 0.5931], ["C", 0.5017, 0.8346, 0.5931], ["C", 0.5037, 0.3325, 0.5927], ["C", 0.667, 0.6667, 0.5923], ["C", 0.8348, 0.9983, 0.5925], ["C", 0.6703, 0.1658, 0.5916], ["C", 0.8381, 0.5036, 0.5919], ["C", 0.0009, 0.8343, 0.5929], ["C", 0.0018, 0.3353, 0.5935], ["Si", 0.1664, 0.6664, 0.5507], ["Si", 0.3335, 1.0, 0.5503], ["Si", 0.1667, 0.1668, 0.5504], ["Si", 0.3339, 0.5002, 0.5508], ["Si", 0.5004, 0.8336, 0.5509], ["Si", 0.5006, 0.3331, 0.5505], ["Si", 0.6665, 0.6668, 0.5506], ["Si", 0.8333, 0.9992, 0.5507], ["Si", 0.6673, 0.166, 0.5502], ["Si", 0.8347, 0.5009, 0.5503], ["Si", 0.9999, 0.8335, 0.5507], ["Si", 0.0001, 0.3339, 0.5509], ["C", 0.1667, 0.5, 0.5366], ["C", 0.3333, 0.8333, 0.5366], ["C", 0.1667, 1.0, 0.5366], ["C", 0.3333, 0.3333, 0.5366], ["C", 0.5, 0.6667, 0.5366], ["C", 0.5, 0.1667, 0.5366], ["C", 0.6667, 0.5, 0.5366], ["C", 0.8333, 0.8333, 0.5366], ["C", 0.6667, 1.0, 0.5366], ["C", 0.8333, 0.3333, 0.5366], ["C", 0.0, 0.6667, 0.5366], ["C", 0.0, 0.1667, 0.5366], ["Si", 0.1667, 0.5, 0.4948], ["Si", 0.3333, 0.8333, 0.4948], ["Si", 0.1667, 1.0, 0.4948], ["Si", 0.3333, 0.3333, 0.4948], ["Si", 0.5, 0.6667, 0.4948], ["Si", 0.5, 0.1667, 0.4948], ["Si", 0.6667, 0.5, 0.4948], ["Si", 0.8333, 0.8333, 0.4948], ["Si", 0.6667, 1.0, 0.4948], ["Si", 0.8333, 0.3333, 0.4948], ["Si", 0.0, 0.6667, 0.4948], ["Si", 0.0, 0.1667, 0.4948], ["C", 0.1667, 0.6667, 0.4808], ["C", 0.3333, 0.0, 0.4808], ["C", 0.1667, 0.1667, 0.4808], ["C", 0.3333, 0.5, 0.4808], ["C", 0.5, 0.8333, 0.4808], ["C", 0.5, 0.3333, 0.4808], ["C", 0.6667, 0.6667, 0.4808], ["C", 0.8333, 0.0, 0.4808], ["C", 0.6667, 0.1667, 0.4808], ["C", 0.8333, 0.5, 0.4808], ["C", 0.0, 0.8333, 0.4808], ["C", 0.0, 0.3333, 0.4808], ["Si", 0.1667, 0.6667, 0.4391], ["Si", 0.3333, 0.0, 0.4391], ["Si", 0.1667, 0.1667, 0.4391], ["Si", 0.3333, 0.5, 0.4391], ["Si", 0.5, 0.8333, 0.4391], ["Si", 0.5, 0.3333, 0.4391], ["Si", 0.6667, 0.6667, 0.4391], ["Si", 0.8333, 0.0, 0.4391], ["Si", 0.6667, 0.1667, 0.4391], ["Si", 0.8333, 0.5, 0.4391], ["Si", 0.0, 0.8333, 0.4391], ["Si", 0.0, 0.3333, 0.4391], ["C", 1.0, 0.5, 0.4253], ["C", 0.1667, 0.8333, 0.4253], ["C", 0.0, 0.0, 0.4253], ["C", 0.1667, 0.3333, 0.4253], ["C", 0.3333, 0.6667, 0.4253], ["C", 0.3333, 0.1667, 0.4253], ["C", 0.5, 0.5, 0.4253], ["C", 0.6667, 0.8333, 0.4253], ["C", 0.5, 1.0, 0.4253], ["C", 0.6667, 0.3333, 0.4253], ["C", 0.8333, 0.6667, 0.4253], ["C", 0.8333, 0.1667, 0.4253], ["Si", 1.0, 0.5, 0.3834], ["Si", 0.1667, 0.8333, 0.3834], ["Si", 0.0, 0.0, 0.3834], ["Si", 0.1667, 0.3333, 0.3834], ["Si", 0.3333, 0.6667, 0.3834], ["Si", 0.3333, 0.1667, 0.3834], ["Si", 0.5, 0.5, 0.3834], ["Si", 0.6667, 0.8333, 0.3834], ["Si", 0.5, 1.0, 0.3834], ["Si", 0.6667, 0.3333, 0.3834], ["Si", 0.8333, 0.6667, 0.3834], ["Si", 0.8333, 0.1667, 0.3834], ["C", 0.1667, 0.6667, 0.3694], ["C", 0.3333, 0.0, 0.3694], ["C", 0.1667, 0.1667, 0.3694], ["C", 0.3333, 0.5, 0.3694], ["C", 0.5, 0.8333, 0.3694], ["C", 0.5, 0.3333, 0.3694], ["C", 0.6667, 0.6667, 0.3694], ["C", 0.8333, 0.0, 0.3694], ["C", 0.6667, 0.1667, 0.3694], ["C", 0.8333, 0.5, 0.3694], ["C", 0.0, 0.8333, 0.3694], ["C", 0.0, 0.3333, 0.3694], ["H", 0.1667, 0.6667, 0.3458], ["H", 0.3333, 0.0, 0.3458], ["H", 0.1667, 0.1667, 0.3458], ["H", 0.3333, 0.5, 0.3458], ["H", 0.5, 0.8333, 0.3458], ["H", 0.5, 0.3333, 0.3458], ["H", 0.6667, 0.6667, 0.3458], ["H", 0.8333, 0.0, 0.3458], ["H", 0.6667, 0.1667, 0.3458], ["H", 0.8333, 0.5, 0.3458], ["H", 0.0, 0.8333, 0.3458], ["H", 0.0, 0.3333, 0.3458], ["Si", 0.9997, 0.4952, 0.9998], ["Si", 0.164, 0.8298, 0.9978], ["Si", 0.995, 0.9993, 0.999], ["Si", 0.1648, 0.3312, 0.9999], ["Si", 0.3305, 0.6658, 0.0013], ["Si", 0.3269, 0.1614, 0.9991], ["Si", 0.497, 0.5024, 0.0007], ["Si", 0.6595, 0.8314, 0.0001], ["Si", 0.501, 0.001, 0.9998], ["Si", 0.6619, 0.3292, 0.9997], ["Si", 0.8324, 0.6649, 0.9991], ["Si", 0.8304, 0.1685, 0.002], ["C", 0.1635, 0.6649, 0.0138], ["C", 0.3312, 0.9969, 0.0126], ["C", 0.1623, 0.1629, 0.0136], ["C", 0.3305, 0.4988, 0.0144], ["C", 0.4972, 0.8337, 0.0143], ["C", 0.4964, 0.3327, 0.013], ["C", 0.6667, 0.6672, 0.0134], ["C", 0.8286, 0.9984, 0.0134], ["C", 0.6641, 0.1671, 0.0148], ["C", 0.8307, 0.4975, 0.0126], ["C", 0.9979, 0.8331, 0.0125], ["C", 0.9993, 0.3314, 0.0147], ["Si", 0.1661, 0.6665, 0.0554], ["Si", 0.3326, 0.9988, 0.0549], ["Si", 0.1656, 0.1655, 0.0553], ["Si", 0.3324, 0.4993, 0.0558], ["Si", 0.4996, 0.8338, 0.0558], ["Si", 0.4993, 0.3331, 0.0552], ["Si", 0.6671, 0.6669, 0.0555], ["Si", 0.8325, 0.9994, 0.0555], ["Si", 0.666, 0.1669, 0.0561], ["Si", 0.8327, 0.4995, 0.0551], ["Si", 0.9999, 0.8336, 0.0549], ["Si", 0.0003, 0.3333, 0.0559], ["C", 0.1667, 0.5, 0.0695], ["C", 0.3333, 0.8333, 0.0695], ["C", 0.1667, 1.0, 0.0695], ["C", 0.3333, 0.3333, 0.0695], ["C", 0.5, 0.6667, 0.0695], ["C", 0.5, 0.1667, 0.0695], ["C", 0.6667, 0.5, 0.0695], ["C", 0.8333, 0.8333, 0.0695], ["C", 0.6667, 1.0, 0.0695], ["C", 0.8333, 0.3333, 0.0695], ["C", 0.0, 0.6667, 0.0695], ["C", 0.0, 0.1667, 0.0695], ["Si", 0.1667, 0.5, 0.1114], ["Si", 0.3333, 0.8333, 0.1114], ["Si", 0.1667, 1.0, 0.1114], ["Si", 0.3333, 0.3333, 0.1114], ["Si", 0.5, 0.6667, 0.1114], ["Si", 0.5, 0.1667, 0.1114], ["Si", 0.6667, 0.5, 0.1114], ["Si", 0.8333, 0.8333, 0.1114], ["Si", 0.6667, 1.0, 0.1114], ["Si", 0.8333, 0.3333, 0.1114], ["Si", 0.0, 0.6667, 0.1114], ["Si", 0.0, 0.1667, 0.1114], ["C", 0.1667, 0.6667, 0.1253], ["C", 0.3333, 0.0, 0.1253], ["C", 0.1667, 0.1667, 0.1253], ["C", 0.3333, 0.5, 0.1253], ["C", 0.5, 0.8333, 0.1253], ["C", 0.5, 0.3333, 0.1253], ["C", 0.6667, 0.6667, 0.1253], ["C", 0.8333, 0.0, 0.1253], ["C", 0.6667, 0.1667, 0.1253], ["C", 0.8333, 0.5, 0.1253], ["C", 0.0, 0.8333, 0.1253], ["C", 0.0, 0.3333, 0.1253], ["Si", 0.1667, 0.6667, 0.1671], ["Si", 0.3333, 0.0, 0.1671], ["Si", 0.1667, 0.1667, 0.1671], ["Si", 0.3333, 0.5, 0.1671], ["Si", 0.5, 0.8333, 0.1671], ["Si", 0.5, 0.3333, 0.1671], ["Si", 0.6667, 0.6667, 0.1671], ["Si", 0.8333, 0.0, 0.1671], ["Si", 0.6667, 0.1667, 0.1671], ["Si", 0.8333, 0.5, 0.1671], ["Si", 0.0, 0.8333, 0.1671], ["Si", 0.0, 0.3333, 0.1671], ["C", 1.0, 0.5, 0.1809], ["C", 0.1667, 0.8333, 0.1809], ["C", 0.0, 0.0, 0.1809], ["C", 0.1667, 0.3333, 0.1809], ["C", 0.3333, 0.6667, 0.1809], ["C", 0.3333, 0.1667, 0.1809], ["C", 0.5, 0.5, 0.1809], ["C", 0.6667, 0.8333, 0.1809], ["C", 0.5, 1.0, 0.1809], ["C", 0.6667, 0.3333, 0.1809], ["C", 0.8333, 0.6667, 0.1809], ["C", 0.8333, 0.1667, 0.1809], ["Si", 1.0, 0.5, 0.2228], ["Si", 0.1667, 0.8333, 0.2228], ["Si", 0.0, 0.0, 0.2228], ["Si", 0.1667, 0.3333, 0.2228], ["Si", 0.3333, 0.6667, 0.2228], ["Si", 0.3333, 0.1667, 0.2228], ["Si", 0.5, 0.5, 0.2228], ["Si", 0.6667, 0.8333, 0.2228], ["Si", 0.5, 1.0, 0.2228], ["Si", 0.6667, 0.3333, 0.2228], ["Si", 0.8333, 0.6667, 0.2228], ["Si", 0.8333, 0.1667, 0.2228], ["C", 0.1667, 0.6667, 0.2367], ["C", 0.3333, 0.0, 0.2367], ["C", 0.1667, 0.1667, 0.2367], ["C", 0.3333, 0.5, 0.2367], ["C", 0.5, 0.8333, 0.2367], ["C", 0.5, 0.3333, 0.2367], ["C", 0.6667, 0.6667, 0.2367], ["C", 0.8333, 0.0, 0.2367], ["C", 0.6667, 0.1667, 0.2367], ["C", 0.8333, 0.5, 0.2367], ["C", 0.0, 0.8333, 0.2367], ["C", 0.0, 0.3333, 0.2367], ["H", 0.1667, 0.6667, 0.2604], ["H", 0.3333, 0.0, 0.2604], ["H", 0.1667, 0.1667, 0.2604], ["H", 0.3333, 0.5, 0.2604], ["H", 0.5, 0.8333, 0.2604], ["H", 0.5, 0.3333, 0.2604], ["H", 0.6667, 0.6667, 0.2604], ["H", 0.8333, 0.0, 0.2604], ["H", 0.6667, 0.1667, 0.2604], ["H", 0.8333, 0.5, 0.2604], ["H", 0.0, 0.8333, 0.2604], ["H", 0.0, 0.3333, 0.2604], ["O", 0.4435, 0.8724, 0.7553], ["In", 0.0048, 0.6385, 0.9392], ["O", 0.7789, 0.0665, 0.9148], ["O", 0.6663, 0.4438, 0.6881], ["Nb", 0.4601, 0.701, 0.8366], ["Nb", 0.8661, 0.5503, 0.7987], ["O", 0.7255, 0.9153, 0.7514], ["O", 0.1554, 0.8183, 0.962], ["Nb", 0.7021, 0.6271, 0.6767], ["O", 0.2241, 0.9199, 0.8725], ["O", 0.5253, 0.112, 0.9072], ["O", 0.844, 0.1555, 0.6425], ["Nb", 0.0068, 0.7351, 0.7331], ["O", 0.1626, 0.8281, 0.7002], ["In", 0.4866, 0.2344, 0.8094], ["O", 0.3977, 0.3061, 0.9005], ["O", 0.5582, 0.8198, 0.8017], ["In", 0.0006, 0.8157, 0.8658], ["In", 0.3793, 0.1282, 0.878], ["O", 0.5278, 0.599, 0.7553], ["O", 0.4946, 0.8929, 0.7016], ["O", 0.8476, 0.7256, 0.7026], ["O", 0.0527, 0.0777, 0.7774], ["In", 0.5203, 0.2259, 0.6663], ["O", 0.6226, 0.8137, 0.8579], ["O", 0.1475, 0.1579, 0.6931], ["Nb", 0.9143, 0.0297, 0.7406], ["O", 0.8422, 0.1869, 0.852], ["O", 0.6742, 0.4314, 0.8012], ["O", 0.4445, 0.542, 0.8157], ["O", 0.8958, 0.4371, 0.8361], ["In", 0.4582, 0.7131, 0.7282], ["O", 0.2613, 0.5807, 0.7017], ["In", 0.9952, 0.19, 0.9393], ["O", 0.3225, 0.1583, 0.9634], ["O", 0.659, 0.1742, 0.6919], ["Nb", 0.1395, 0.124, 0.8164], ["O", 0.8541, 0.6303, 0.7605], ["O", 0.1147, 0.3092, 0.8152], ["O", 0.5074, 0.4957, 0.6429], ["In", 0.4753, 0.3354, 0.943], ["O", 0.1704, 0.8359, 0.642], ["In", 0.2445, 0.7354, 0.8792], ["O", 0.9484, 0.4297, 0.7834], ["Nb", 0.463, 0.672, 0.9335], ["O", 0.9115, 0.8927, 0.896], ["Nb", 0.3679, 0.474, 0.7754], ["O", 0.3611, 0.054, 0.7562], ["In", 0.6535, 0.9865, 0.6686], ["O", 0.5328, 0.0191, 0.9638], ["O", 0.8268, 0.1797, 0.9657], ["O", 0.3313, 0.1626, 0.6422], ["Nb", 0.4911, 0.0449, 0.726], ["O", 0.2526, 0.5568, 0.7664], ["O", 0.0006, 0.4827, 0.9641], ["In", 0.2984, 0.8817, 0.7928], ["O", 0.1706, 0.3325, 0.6433], ["O", 0.9856, 0.001, 0.84], ["Nb", 0.6296, 0.9926, 0.7818], ["O", 0.8204, 0.6616, 0.642], ["O", 0.9554, 0.2142, 0.7427], ["O", 0.4986, 0.5141, 0.9642], ["O", 0.3249, 0.6632, 0.6429], ["O", 0.6443, 0.8202, 0.9636], ["In", 0.82, 0.9998, 0.8731], ["In", 0.7585, 0.3138, 0.8713], ["O", 0.9763, 0.0006, 0.9618], ["O", 0.1649, 0.3279, 0.9642], ["O", 0.817, 0.1207, 0.7962], ["O", 0.3212, 0.7702, 0.8319], ["O", 0.0794, 0.247, 0.8955], ["O", 0.6688, 0.8277, 0.6437], ["O", 0.0005, 0.3256, 0.6895], ["In", 0.0961, 0.4346, 0.7333], ["O", 0.6234, 0.6814, 0.9148], ["In", 0.1701, 0.6774, 0.6722], ["O", 0.5057, 0.0176, 0.6421], ["In", 0.8406, 0.3887, 0.6801], ["O", 0.8535, 0.0228, 0.696], ["O", 0.8374, 0.6647, 0.9616], ["In", 0.1794, 0.9936, 0.6722], ["O", 0.0151, 0.0168, 0.6431], ["O", 0.3251, 0.4861, 0.9172], ["O", 0.3448, 0.2808, 0.7869], ["O", 0.9401, 0.7044, 0.8252], ["In", 0.3479, 0.5085, 0.6677], ["In", 0.8113, 0.8213, 0.9376], ["O", 0.6984, 0.3367, 0.64], ["O", 0.0289, 0.6566, 0.8933], ["Nb", 0.0056, 0.1705, 0.6717], ["Nb", 0.2646, 0.3713, 0.8833], ["O", 0.6482, 0.1404, 0.7499], ["O", 0.294, 0.547, 0.8628], ["O", 0.0401, 0.9418, 0.7322], ["O", 0.252, 0.0315, 0.8145], ["O", 0.2719, 0.2418, 0.8506], ["O", 0.0016, 0.5127, 0.6448], ["O", 0.5406, 0.6378, 0.693], ["O", 0.3442, 0.6709, 0.9654], ["O", 0.4104, 0.7709, 0.9065], ["Nb", 0.9378, 0.2995, 0.8152], ["Nb", 0.668, 0.1522, 0.9348], ["O", 0.9864, 0.5516, 0.7129], ["O", 0.6455, 0.3093, 0.9626], ["O", 0.1317, 0.7605, 0.7636], ["O", 0.7937, 0.3418, 0.9148], ["O", 0.5596, 0.2479, 0.8519], ["In", 0.2478, 0.152, 0.742], ["O", 0.3832, 0.1233, 0.7022], ["O", 0.2609, 0.3501, 0.7394], ["O", 0.5216, 0.0561, 0.8038]]}, "definitions": "The barrier for holes is the channel's valence edge less the insulator's, and that for electrons is the insulator's conduction edge less the channel's. By our own rule, the glass's valence edge passes over one filled level for every 20 anions, which in oxides usually puts it 0.2 to 0.7 eV under the highest, and with nitrogen can put it further. Its conduction edge passes over up to as many empty levels that are spread over fewer than ten atoms.", "run_times": ["r²SCAN and HSE06 on the channel's crystal (8 atoms): 8 s on 16 vCPUs (Intel Xeon).", "melt, quench and vibrations of the glass with PET-MAD, 6 runs (110 atoms): 2,254 to 3,776 s each on 4 vCPUs (AMD EPYC).", "r²SCAN relaxation of the glass in the DFT code, 6 runs (110 atoms): 242 to 1,041 s each on 16 vCPUs (Intel Xeon).", "levels of the glass in the DFT code, once with HSE06 and twice with dielectric-dependent PBE0, 6 runs (110 atoms): 307 to 687 s each on 16 vCPUs (AMD EPYC, Intel Xeon).", "melt and quench of the insulator on the channel with PET-MAD, 10 runs (279 atoms): 1,033 to 1,771 s each on 16 vCPUs (AMD EPYC, Intel Xeon).", "r²SCAN relaxation of the stack in the DFT code, 10 runs (375 atoms): 242 to 481 s each on 16 vCPUs (Intel Xeon)."]}